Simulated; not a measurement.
{"formula": "NaSrP3O9", "space_group": "P-1", "property": "lattice thermal conductivity", "of": {"temperature_K": 600}, "method": {"name": "the phonons' Boltzmann equation with three-phonon, four-phonon and isotope scattering, and wave-like tunnelling between branches, on forces from r²SCAN", "program": "The DFT code, phono3py 4.13 and FourPhonon 1.3, with our own scripts for the force constants", "known_error": "In our tests near 300 K, some in PBEsol, crystals that were too anharmonic for this method or had imaginary modes came out at 0.3 to 4 times the measured value."}, "notes": ["The crystal is taken as perfectly ordered, and any mixing of its elements on one kind of site, as in a solid solution, would usually lower the conductivity, and greatly if their masses differ widely.", "An element's sites are numbered in the order in which the structure lists them.", "Wavevectors q are in the reciprocal axes of the conventional cell.", "The remaining notes are on the crystal's structure and ground state.", "The gap in r²SCAN is typically 20 to 30% too narrow, by our tests."], "caution": "Some of these results are doubtful; see the notes after them.", "structure": {"cell": {"a": 6.826, "b": 7.158, "c": 7.733, "alpha": 83.95, "beta": 80.48, "gamma": 82.96}, "sites": [["Na", "2i", 0.0354, 0.1299, 0.1555], ["Sr", "2i", 0.4888, 0.769, 0.857], ["P", "2i", 0.1032, 0.6186, 0.2232], ["P", "2i", 0.2975, 0.8356, 0.4442], ["P", "2i", 0.3342, 0.2886, 0.7715], ["O", "2i", 0.1315, 0.3539, 0.6992], ["O", "2i", 0.147, 0.7642, 0.0726], ["O", "2i", 0.1615, 0.4152, 0.2], ["O", "2i", 0.1894, 0.6683, 0.3918], ["O", "2i", 0.2462, 0.8437, 0.6377], ["O", "2i", 0.2699, 0.0087, 0.3228], ["O", "2i", 0.3196, 0.1148, 0.8983], ["O", "2i", 0.416, 0.4436, 0.8423], ["O", "2i", 0.4683, 0.2444, 0.5868]], "relaxed_in": "r²SCAN", "starting_structure": "a calculated one from the Materials Project"}, "values": {"conductivity_W_per_m_K": null}, "ground_state": {"method": "r²SCAN", "program": "dft", "energy_above_hull_meV_per_atom": 0, "magnetic_order": "none"}, "notes_on_the_results": {"notes": ["The conductivity isn't settled, since at 600 K the calculated widths of its phonons are on average 8.3% of their frequencies, and we trust this perturbation theory only up to 8%. Without four-phonon scattering, whose calculated rates are unsure once they are so high, the mean width would be 4.4%. The fitted force constants give no imaginary phonon.", "The solution itself came to 1.18 W/(m K), as a mean over directions. That and the figures below may be far off, and count as no values. In our tests, crystals that were too anharmonic mostly came out at 0.4 to 0.9 times their measured conductivities, but CuI at 4 times. The force constants were fitted to the forces in 142 randomly displaced supercells, with Born charges found by perturbation theory with r²SCAN.", "By direction, the solution came to 1.87 W/(m K) along a, 0.84 along b and 0.86 along c, and its principal values are 0.79, 0.85 and 1.88. The lowest lies 26° from the normal to a and b.", "The heat capacity is 2.70 MJ/(m³ K). In displacements as large as classical thermal motion's, the cubic forces are 19% of the harmonic ones. The strongest bonds set that figure, which says little of a loosely held atom. Over all the modes, most of which carry little heat, the phonons' widths are on average 8.3% of their frequencies, and would be 4.4% without four-phonon scattering. Four-phonon collisions make 34% of the scattering of those that carry the heat.", "Half of the heat is carried by phonons below 68 cm⁻¹, and nine tenths below 913, in a spectrum that reaches 1332 and whose widest gap runs from 779 to 877. Half is carried by free paths of over 2.1 nm, in modes that hold 1.2% of the heat capacity. Half is carried by phonons that are faster than 2.6 km/s, and half by those that live longer than 0.80 ps. These medians follow whichever modes still carry the heat, so more scattering can raise them. Those figures are of the mean over directions. In the worst one, half of the heat is carried by modes that hold 0.24% of the heat capacity, and the carriers' velocities have a median component that way of 2.0 km/s, and their lifetimes a median of 1.9 ps. In the best, those are 2.3%, 1.9 km/s and 0.54 ps.", "By frequency, in steps of 200 cm⁻¹ from zero, the shares of the heat are 66, 6, 13, 2, 7 and 4%, with 2% above 1200. By branch, counted from the lowest at each wavevector, the first 6 carry 18, 20, 16, 1, 1 and 1%, and the other 78 together 42%.", "These are the 8 modes with the largest shares of the heat on this mesh of 175 wavevectors, each with its number of equivalent wavevectors, its frequency, speed and lifetime, and their joint share: branch 3 at q = (1/7, 0, 0), ×2, 51 cm⁻¹, 6.8 km/s, 3.1 ps, 4.4%; branch 3 at q = (0, 0, 1/5), ×2, 41 cm⁻¹, 4.5 km/s, 3.4 ps, 2.9%; branch 2 at q = (1/7, 0, 1/5), ×2, 35 cm⁻¹, 3.3 km/s, 5.9 ps, 2.4%; branch 2 at q = (0, 0, 1/5), ×2, 28 cm⁻¹, 3.2 km/s, 4.9 ps, 2.1%; branch 1 at q = (0, 1/5, 0), ×2, 23 cm⁻¹, 2.8 km/s, 5.5 ps, 2.0%; branch 1 at q = (1/7, 0, 1/5), ×2, 30 cm⁻¹, 2.8 km/s, 7.1 ps, 2.0%; branch 1 at q = (0, 0, 1/5), ×2, 22 cm⁻¹, 2.5 km/s, 6.5 ps, 1.7%; branch 2 at q = (1/7, 0, 0), ×2, 23 cm⁻¹, 3.3 km/s, 4.9 ps, 1.7%. The modes nearest Γ also stand for the longer waves that the mesh misses, so their shares, and those of the lowest frequencies, depend on the mesh. The four-phonon rates are sampled at random, so the lifetime and share of a mode that is scattered mostly that way can be far off.", "It would be 35% higher without four-phonon scattering, the same with one isotope of each element, and the same by relaxation times, which treat every collision as resisting the flow. Tunnelling between modes gives 50% of it, or 0.59 W/(m K), which is left out of the shares of the heat above. Our own correction for the longest sound waves, which phono3py's mesh samples poorly, gives 7% of the conductivity. In grains of 100 nm, whose walls scatter every phonon, it is 1.14 W/(m K), or 97% as much. That includes 0.59 W/(m K) of tunnelling, which was calculated again with the walls' scattering added to the modes' widths. Of the heat in those grains, tunnelling aside, half is carried below 72 cm⁻¹ and nine tenths below 923, and the lowest three branches carry 52%. With tunnelling, the conductivity within such a grain is 1.82 W/(m K) along a, 0.82 along b and 0.82 along c. Tunnelling isn't calculated again for the mean values without four-phonon scattering and with one isotope of each element, but is held at 0.59 W/(m K).", "By the fitted force constants, the lowest optical mode at Γ is 78 cm⁻¹, with 58% of its kinetic energy on O (11% on O6) and 33% on P (15% on P2 and 14% on P1); and the lowest mode of the waves that double the cell, at q = (1/2, 0, 0), is 40 cm⁻¹, moving the atoms mostly along b, with 45% of its kinetic energy on O (12% on O8), 33% on Sr and 19% on P. A mode can be low because its atoms are heavy, so these shares needn't show which atom is held most loosely.", "At 600 K its phonons are strongly damped. Heat then also shifts their frequencies, which is left out, and can change the value by a third or more.", "A separate calculation of its harmonic spectrum, by frozen waves, found no imaginary mode at its own wavevectors."]}, "run_times": {"this_property": ["Drawing of randomly displaced supercells: 6 s on 4 vCPUs (AMD EPYC).", "r²SCAN single point, 146 runs: from 7 s (84 atoms, 4 k-points) to 44 s (140 atoms, 2×2×2 k-mesh) on 16 vCPUs (AMD EPYC), summing to 36 min.", "r²SCAN DFPT permittivity and Born charges with their ground state (28 atoms, 36 k-points, further k-points of its own for the field's response): 26 s on 16 vCPUs (AMD EPYC).", "phono3py and FourPhonon, phonon Boltzmann transport with three-phonon scattering and randomly sampled four-phonon processes, after a fit of force constants to given forces (28 atoms, 175 three-phonon q-points): 30 min on 32 vCPUs (AMD EPYC).", "Together these used 26 vCPU-hours."]}}